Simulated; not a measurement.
{"fragment": "cyclo[CCCH2CH2CCCH2CH]", "formula": "C8H7", "face": "Rh(211)", "about": "Part of a network of reactions for the thermal atomic layer deposition of Rh on itself. The slab was cut from the crystal at rev-vdW-DF2's lattice (a = 3.811 Å), and is 8.4 Å thick, with its lowest 50% of atoms held. It has (111) terraces three atoms wide, between (100) steps. In rev-vdW-DF2's tests of this slab with Cl, CO and an adatom, a finer k-mesh than the energies' moved an energy of adsorption by up to 0.02 eV (1.3%), a wider cell (where the site was the same) by 0.006 eV (0.4%), and more held layers by 0.03 eV (1.7%), where the percentages are of those energies' mean size. The clean slab has no moment in rev-vdW-DF2, but r²SCAN+rVV10 has a magnetic state that is 2 meV an atom lower, which isn't used.", "method": "Plane-wave PAW DFT. rev-vdW-DF2 made the structures and vibrations, from starts that learned potentials proposed, and r²SCAN+rVV10, optB88-vdW and RPBE are single points on those structures. optB88-vdW is close kin to rev-vdW-DF2, so their agreement shows little, and RPBE has no dispersion, so it binds large fragments too weakly. A star marks what is adsorbed. Each fragment is alone in its cell on a clean face, where a film that grows is crowded and rough. Energies are electronic, with no zero-point energy unless they say so. The slab is Rh72, with its lowest 36 atoms held, in a cell of 1.07 nm² by 25 Å, with a dipole correction. Its k-mesh is 2×2 shifted for structures and 3×3 for energies, which are extrapolated from a Gaussian smearing of 0.2 eV. Each energy had a search for lower electronic states. rev-vdW-DF2's also tested for a magnet, and the other methods have spin only where it found one. Free molecules and solids were relaxed in rev-vdW-DF2 too, in cells and meshes of their own, and each method has one cutoff for them and the slab. Atoms count as bonded within 1.22 times the sum of their covalent radii plus 0.1 Å, and hollows of different stacking aren't told apart. Wavenumbers are with the slab held still, so by the reduced mass the stretch of a bond to one of its atoms is too low, by up to about half where that atom is much the lighter.", "search": "The learned potential PET-MAD relaxed 112 starts, which were made by docking it at random sites. It then tried 96 changes to the lowest. Another learned potential relaxed 144 more starts. DFT relaxed 2 of the proposed structures.", "known_errors": ["Against 9 binding energies of H, O and small molecules on Ru, Rh and Ir, derived from measurements, the mean absolute error was 0.33 eV (29% of the mean size) in rev-vdW-DF2, 0.49 (43%) in r²SCAN+rVV10, 0.33 (29%) in optB88-vdW and 0.29 (25%) in RPBE. In rev-vdW-DF2, all of them were too strong. RPBE's error is mostly that of NH₃ and two alkanes, which it binds too weakly or not at all. In rev-vdW-DF2, 7 differences between them of over 0.2 eV (0.61 on average) were 25% off, and 100% had the right sign. So rev-vdW-DF2 missed our pass mark (0.2 eV and 25%, with differences under 50% off and 85% right in sign). Trends between faces are barely tested. No measured case had a halogen, a precursor or a large ligand, or was on Mo or a compound.", "A random 75 early fragments were searched again, about three times as hard and from another seed. In rev-vdW-DF2 that found a state over 0.1 eV lower (3% of a mean formation energy) in 6 of them, by at most 0.8 eV. The larger ones among them had had about 50 to 65 starts on PET-MAD, where later ones have 112."], "first_starts_that_became_something_else_on_PET-MAD": {"cyclo[CCCCH2CCCH2CH2]* + H*": 7, "[C]1[CH2][CH2][C]2[C][CH2][CH][C]12*": 2}, "formation_energy_eV": {"reaction": "8 CH4(g) → cyclo[CCCH2CH2CCCH2CH]* + 12.5 H2(g)", "rev-vdW-DF2": 7.06, "r²SCAN+rVV10": 7.83, "optB88-vdW": 7.26, "RPBE": 10.3, "range": "3.24 eV, 40% of their mean size (0.77 eV without RPBE)", "signs": "agree"}, "in_rev-vdW-DF2": {"bonded": "C to 2 Rh (×4); C to 1 Rh", "bonds_to_the_slab_Å": {"C1–Rh(s)": [2.02, 2.18], "C2–Rh(s)": [2.1, 2.11], "C9–Rh(s)": [2.09, 2.12], "C10–Rh(s)": [2.08, 2.09], "C14–Rh(s)": [2.15]}, "own_bonds_Å": {"C1–C2": 1.41, "C2–C3": 1.52, "C3–C6": 1.58, "C6–C9": 1.52, "C9–C10": 1.44, "C10–C11": 1.52, "C1–C14": 1.46, "C11–C14": 1.54}, "bader_charge_e": -0.64, "bader_charges_e": {"C1": -0.23, "C2": -0.2, "C3": 0.04, "C6": 0.03, "C9": -0.2, "C10": -0.2, "C11": 0.04, "C14": -0.06}, "work_function_eV": {"clean": 5.15, "with_it": 4.49}, "d_band_centre_of_the_bonded_atoms_when_clean_eV": -1.73, "largest_move_of_a_slab_atom_Å": 0.17, "wavenumbers_cm-1": "130 149 202 231 240 279 322 338 373 400 420 482 540 594 665 690 757 790 809 829 851 921 949 984 1011 1051 1126 1160 1178 1183 1229 1274 1279 1295 1344 1393 1398 1426 2867 2893 2925 2927 2951 2980 2984", "poses_and_their_eV_above_it_on_the_structures_mesh": [["C to 2 Rh (×4); C to 1 Rh", 0.0], ["C to 2 Rh (×4); C to 1 Rh", 0.39]], "structure_Å": "C1 0.00 0.00 1.14; C2 1.05 -0.93 1.26; C3 1.03 -2.07 2.25; H4 0.53 -1.69 3.16; H5 2.06 -2.33 2.54; C6 0.33 -3.41 1.80; H7 1.11 -4.13 1.53; H8 -0.18 -3.82 2.70; C9 -0.68 -3.38 0.67; C10 -1.82 -2.49 0.64; C11 -2.08 -1.43 1.70; H12 -3.17 -1.25 1.76; H13 -1.76 -1.80 2.69; C14 -1.43 -0.07 1.41; H15 -1.83 0.74 2.05; Rh(s) 0.40 -1.02 -0.75; Rh(s) 0.66 1.56 0.03; Rh(s) 2.72 -0.29 0.15; Rh(s) 0.04 -3.56 -1.29; Rh(s) -1.39 -5.28 0.03; Rh(s) -2.07 -1.86 -1.33; Rh(s) -3.47 -3.60 0.01; Rh(s) -1.77 0.68 -0.58"}, "run_times": ["a search for a fragment's poses with the learned potential PET-MAD (87 atoms): 891 s on 16 vCPUs (Intel Xeon).", "relaxations with a learned potential, and not DFT (87 atoms): 27 s on one shared H100.", "rev-vdW-DF2 relaxation of a slab, 3 runs (72 to 87 atoms): 34 to 102 s each on 16 vCPUs (AMD EPYC).", "rev-vdW-DF2 single point on a slab, with a search for lower electronic states, 3 runs (72 to 87 atoms): 25 to 397 s each on 16 vCPUs (AMD EPYC).", "r²SCAN+rVV10 single point on a slab, with a search for lower electronic states, 2 runs (72 to 87 atoms): 122 to 158 s each on 16 vCPUs (AMD EPYC).", "optB88-vdW single point on a slab, with a search for lower electronic states, 2 runs (72 to 87 atoms): 38 to 90 s each on 16 vCPUs (AMD EPYC).", "RPBE single point on a slab, with a search for lower electronic states, 2 runs (72 to 87 atoms): 29 to 49 s each on 16 vCPUs (AMD EPYC).", "rev-vdW-DF2 force constants of an adsorbate by finite differences in the DFT code, 3 runs (87 atoms): 461 to 714 s each on 16 vCPUs (AMD EPYC)."]}